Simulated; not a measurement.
{"formula": "Ca2BiNbO6", "space_group": "Cmc2_1", "property": "infrared spectrum", "method": {"name": "r²SCAN, from the harmonic vibrations at Γ and the Born charges", "program": "dft", "known_error": "In our tests of r²SCAN on 200 measured infrared and Raman lines of 41 crystals, half of the frequencies were within 1.6% and nine in ten within 7%, soft ones worst, but no intensity was compared with a measurement."}, "notes": ["By symmetry, the optical modes are 13A2, seen in Raman spectra alone; and 16A1 + 12B1 + 16B2, seen in both Raman and infrared spectra.", "Only a few kinds of bond are examined in naming a mode's motion, so it may also stretch others.", "The lines are at their harmonic, transverse frequencies. Stability away from Γ wasn't calculated. Intensities are areas, averaged over directions and for a mole of the formula as it's written. A relative one has the largest as 100, and is null where symmetry forbids the line. Brackets give the direction of the field that is absorbed. Only the main shares of the kinetic energy are given.", "r²SCAN can greatly overstate the polar distortion of a salt of Pb or Bi, and the frequencies and the static permittivity may then be well off.", "The values leave out spin–orbit coupling.", "The remaining notes are on the crystal's structure and ground state.", "With spin–orbit coupling a gap in r²SCAN is usually too narrow, so it needn't be nearer the real one than the gap without."], "structure": {"cell": {"a": 8.998, "b": 12.129, "c": 5.645}, "sites": [["Ca", "8b", 0.197, 0.1044, 0], ["Bi", "4a", 0, 0.4127, 0.0168], ["Nb", "4a", 0, 0.186, 0.4606], ["O", "4a", 0, 0.0499, 0.3107], ["O", "4a", 0, 0.1849, 0.7907], ["O", "8b", 0.1518, 0.4943, 0.7553], ["O", "8b", 0.1643, 0.2528, 0.3299]], "relaxed_in": "r²SCAN", "starting_structure": "a calculated one from the Open Quantum Materials Database"}, "values": {"infrared_active_lines": 44, "strongest_line_cm-1": 698, "its_intensity_km_per_mol": 1213, "total_intensity_km_per_mol": 7286, "highest_polar_longitudinal_frequency_cm-1": 843, "lines": [{"frequency_cm-1": 69, "symmetry": "A2", "relative_intensity": null, "raman_active": true, "kinetic_energy": "Bi 65%, Ca 20%"}, {"frequency_cm-1": 77, "symmetry": "A1 (∥ c)", "relative_intensity": 3, "raman_active": true, "kinetic_energy": "Bi 45%, O 24%, Nb 23%"}, {"frequency_cm-1": 86, "symmetry": "B1 (∥ a)", "relative_intensity": 0, "raman_active": true, "kinetic_energy": "Bi 32%, O 29%, Nb 23%"}, {"frequency_cm-1": 97, "symmetry": "B2 (∥ b)", "relative_intensity": 2, "raman_active": true, "kinetic_energy": "Bi 48%, Nb 26%, O 16%"}, {"frequency_cm-1": 106, "symmetry": "A1 (∥ c)", "relative_intensity": 1, "raman_active": true, "kinetic_energy": "Nb 55%, O 23%, Ca 19%", "motion": "shifts NbO₄ groups"}, {"frequency_cm-1": 108, "symmetry": "A2", "relative_intensity": null, "raman_active": true, "kinetic_energy": "Nb 37%, Bi 29%, Ca 20%"}, {"frequency_cm-1": 111, "symmetry": "B2 (∥ b)", "relative_intensity": 4, "raman_active": true, "kinetic_energy": "Nb 45%, Ca 24%, O 23%", "motion": "shifts NbO₄ groups"}, {"frequency_cm-1": 125, "symmetry": "A2", "relative_intensity": null, "raman_active": true, "kinetic_energy": "O 84%, Ca 15%", "motion": "turns NbO₄ groups"}, {"frequency_cm-1": 129, "symmetry": "B1 (∥ a)", "relative_intensity": 0, "raman_active": true, "kinetic_energy": "Ca 62%, O 28%"}, {"frequency_cm-1": 134, "symmetry": "A1 (∥ c)", "relative_intensity": 0, "raman_active": true, "kinetic_energy": "Bi 78%"}, {"frequency_cm-1": 138, "symmetry": "A2", "relative_intensity": null, "raman_active": true, "kinetic_energy": "Ca 42%, O 34%, Nb 20%"}, {"frequency_cm-1": 146, "symmetry": "A1 (∥ c)", "relative_intensity": 2, "raman_active": true, "kinetic_energy": "O 72%", "motion": "turns NbO₄ groups"}, {"frequency_cm-1": 147, "symmetry": "B2 (∥ b)", "relative_intensity": 0, "raman_active": true, "kinetic_energy": "Bi 83%"}, {"frequency_cm-1": 154, "symmetry": "B1 (∥ a)", "relative_intensity": 0, "raman_active": true, "kinetic_energy": "O 78%, Ca 16%", "motion": "turns NbO₄ groups"}, {"frequency_cm-1": 173, "symmetry": "A2", "relative_intensity": null, "raman_active": true, "kinetic_energy": "O 62%, Ca 34%"}, {"frequency_cm-1": 173, "symmetry": "B2 (∥ b)", "relative_intensity": 18, "raman_active": true, "kinetic_energy": "Ca 64%, Nb 20%, O 15%"}, {"frequency_cm-1": 174, "symmetry": "B1 (∥ a)", "relative_intensity": 11, "raman_active": true, "kinetic_energy": "Ca 63%, O 27%"}, {"frequency_cm-1": 174, "symmetry": "A1 (∥ c)", "relative_intensity": 3, "raman_active": true, "kinetic_energy": "Ca 49%, O 32%"}, {"frequency_cm-1": 199, "symmetry": "A2", "relative_intensity": null, "raman_active": true, "kinetic_energy": "Ca 62%, O 33%"}, {"frequency_cm-1": 225, "symmetry": "A1 (∥ c)", "relative_intensity": 3, "raman_active": true, "kinetic_energy": "Ca 54%, O 35%"}, {"frequency_cm-1": 231, "symmetry": "B2 (∥ b)", "relative_intensity": 0, "raman_active": true, "kinetic_energy": "Ca 47%, O 44%"}, {"frequency_cm-1": 241, "symmetry": "B1 (∥ a)", "relative_intensity": 26, "raman_active": true, "kinetic_energy": "O 60%, Ca 38%"}, {"frequency_cm-1": 241, "symmetry": "A2", "relative_intensity": null, "raman_active": true, "kinetic_energy": "Ca 70%, O 30%"}, {"frequency_cm-1": 245, "symmetry": "A1 (∥ c)", "relative_intensity": 31, "raman_active": true, "kinetic_energy": "O 87%", "motion": "stretches Bi–O"}, {"frequency_cm-1": 247, "symmetry": "B2 (∥ b)", "relative_intensity": 2, "raman_active": true, "kinetic_energy": "Ca 45%, O 38%"}, {"frequency_cm-1": 251, "symmetry": "B1 (∥ a)", "relative_intensity": 2, "raman_active": true, "kinetic_energy": "O 48%, Ca 37%"}, {"frequency_cm-1": 254, "symmetry": "B2 (∥ b)", "relative_intensity": 0, "raman_active": true, "kinetic_energy": "O 52%, Ca 44%"}, {"frequency_cm-1": 263, "symmetry": "A1 (∥ c)", "relative_intensity": 18, "raman_active": true, "kinetic_energy": "O 68%, Ca 27%"}, {"frequency_cm-1": 271, "symmetry": "B1 (∥ a)", "relative_intensity": 2, "raman_active": true, "kinetic_energy": "O 69%, Ca 25%"}, {"frequency_cm-1": 282, "symmetry": "B2 (∥ b)", "relative_intensity": 9, "raman_active": true, "kinetic_energy": "O 95%", "motion": "bends NbO₄ groups"}, {"frequency_cm-1": 285, "symmetry": "A1 (∥ c)", "relative_intensity": 13, "raman_active": true, "kinetic_energy": "O 69%, Ca 24%", "motion": "bends NbO₄ groups"}, {"frequency_cm-1": 296, "symmetry": "A1 (∥ c)", "relative_intensity": 30, "raman_active": true, "kinetic_energy": "O 67%, Ca 28%"}, {"frequency_cm-1": 297, "symmetry": "A2", "relative_intensity": null, "raman_active": true, "kinetic_energy": "O 85%", "motion": "stretches Bi–O"}, {"frequency_cm-1": 318, "symmetry": "B2 (∥ b)", "relative_intensity": 30, "raman_active": true, "kinetic_energy": "O 64%, Ca 27%", "motion": "bends NbO₄ groups"}, {"frequency_cm-1": 320, "symmetry": "A2", "relative_intensity": null, "raman_active": true, "kinetic_energy": "O 87%"}, {"frequency_cm-1": 321, "symmetry": "A1 (∥ c)", "relative_intensity": 50, "raman_active": true, "kinetic_energy": "O 66%, Ca 29%"}, {"frequency_cm-1": 341, "symmetry": "B1 (∥ a)", "relative_intensity": 48, "raman_active": true, "kinetic_energy": "O 78%, Ca 16%"}, {"frequency_cm-1": 348, "symmetry": "A2", "relative_intensity": null, "raman_active": true, "kinetic_energy": "O 90%", "motion": "bends NbO₄ groups"}, {"frequency_cm-1": 351, "symmetry": "A1 (∥ c)", "relative_intensity": 3, "raman_active": true, "kinetic_energy": "O 74%, Nb 17%", "motion": "bends NbO₄ groups"}, {"frequency_cm-1": 357, "symmetry": "B1 (∥ a)", "relative_intensity": 8, "raman_active": true, "kinetic_energy": "O 93%", "motion": "bends NbO₄ groups"}, {"frequency_cm-1": 363, "symmetry": "A2", "relative_intensity": null, "raman_active": true, "kinetic_energy": "O 93%"}, {"frequency_cm-1": 385, "symmetry": "B1 (∥ a)", "relative_intensity": 4, "raman_active": true, "kinetic_energy": "O 99%", "motion": "stretches Bi–O"}, {"frequency_cm-1": 388, "symmetry": "B2 (∥ b)", "relative_intensity": 9, "raman_active": true, "kinetic_energy": "O 81%", "motion": "bends NbO₄ groups"}, {"frequency_cm-1": 425, "symmetry": "B2 (∥ b)", "relative_intensity": 1, "raman_active": true, "kinetic_energy": "O 95%"}, {"frequency_cm-1": 451, "symmetry": "B2 (∥ b)", "relative_intensity": 9, "raman_active": true, "kinetic_energy": "O 95%"}, {"frequency_cm-1": 455, "symmetry": "B1 (∥ a)", "relative_intensity": 7, "raman_active": true, "kinetic_energy": "O 90%"}, {"frequency_cm-1": 465, "symmetry": "A2", "relative_intensity": null, "raman_active": true, "kinetic_energy": "O 98%", "motion": "stretches Bi–O"}, {"frequency_cm-1": 508, "symmetry": "A1 (∥ c)", "relative_intensity": 0, "raman_active": true, "kinetic_energy": "O 97%", "motion": "stretches Bi–O"}, {"frequency_cm-1": 545, "symmetry": "B2 (∥ b)", "relative_intensity": 9, "raman_active": true, "kinetic_energy": "O 97%", "motion": "stretches Bi–O"}, {"frequency_cm-1": 698, "symmetry": "A1 (∥ c)", "relative_intensity": 100, "raman_active": true, "kinetic_energy": "O 78%, Nb 22%", "motion": "stretches Nb–O antisymmetrically"}, {"frequency_cm-1": 717, "symmetry": "B2 (∥ b)", "relative_intensity": 69, "raman_active": true, "kinetic_energy": "O 82%, Nb 18%", "motion": "stretches Nb–O antisymmetrically"}, {"frequency_cm-1": 728, "symmetry": "B2 (∥ b)", "relative_intensity": 0, "raman_active": true, "kinetic_energy": "O 80%, Nb 20%", "motion": "stretches Nb–O antisymmetrically"}, {"frequency_cm-1": 728, "symmetry": "B1 (∥ a)", "relative_intensity": 70, "raman_active": true, "kinetic_energy": "O 81%, Nb 19%", "motion": "stretches Nb–O antisymmetrically"}, {"frequency_cm-1": 756, "symmetry": "A1 (∥ c)", "relative_intensity": 0, "raman_active": true, "kinetic_energy": "O 80%, Nb 19%", "motion": "stretches Nb–O antisymmetrically"}, {"frequency_cm-1": 775, "symmetry": "A2", "relative_intensity": null, "raman_active": true, "kinetic_energy": "O 80%, Nb 20%", "motion": "stretches Nb–O antisymmetrically"}, {"frequency_cm-1": 834, "symmetry": "A1 (∥ c)", "relative_intensity": 0, "raman_active": true, "kinetic_energy": "O 99%", "motion": "stretches Nb–O symmetrically"}, {"frequency_cm-1": 842, "symmetry": "B2 (∥ b)", "relative_intensity": 0, "raman_active": true, "kinetic_energy": "O 98%", "motion": "stretches Nb–O symmetrically"}]}, "ground_state": {"method": "r²SCAN", "program": "dft", "energy_above_hull_meV_per_atom": 40, "magnetic_order": "none"}, "notes_on_the_results": {"notes": ["The Born charges, as means over directions and each element's atoms, are 2.54 for Ca, 3.59 for Bi, 3.97 for Nb and −2.11 for O. A line's dipole needn't follow from the mean Born charges, since their principal values run from 2.72 to 4.98 for Bi and from −3.68 to −1.32 for O.", "The remaining notes are on the crystal's structure and ground state.", "Without spin–orbit coupling, a wide gap in r²SCAN of an oxide of Bi is typically within about 10% of the measured edge of absorption."]}, "run_times": {"this_property": ["r²SCAN DFPT Γ-point phonons, permittivity and Born charges with their ground state (20 atoms, 36 k-points, further k-points of its own for the field's response): 47 s on 16 vCPUs (AMD EPYC)."]}}